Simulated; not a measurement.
{"formula": "La13Zn2", "space_group": "P-1", "property": "magnetic ground state among collinear orders", "method": {"name": "r²SCAN", "program": "dft", "known_error": "On metals with no moment on V to Ni or in an f shell in our tests, it told rightly whether a magnet has a net moment or is an antiferromagnet in 4 of 7, gave moments to 7 of 18 that have no magnetic order, and made weak magnets' moments several times too large. Its competing phases and elements may have used any of our builds. Put on one zero, their energies agreed within 0.13 meV per atom in nine of ten, but about one magnetic run in fifty ended in another state."}, "notes": ["The moments are spins alone, and a site's is that within a sphere whose radius is about 0.4 of its atom's shortest bond.", "A label such as La2 counts that element's sites, in the structure's order."], "caution": "Some of these results are doubtful; see the notes after them.", "structure": {"cell": {"a": 6.684, "b": 8.783, "c": 9.796, "alpha": 68.96, "beta": 77.51, "gamma": 81.58}, "sites": [["La", "1a", 0, 0, 0], ["La", "2i", 0.049, 0.4273, 0.6953], ["La", "2i", 0.208, 0.172, 0.2413], ["La", "2i", 0.2499, 0.5961, 0.9469], ["La", "2i", 0.2707, 0.9829, 0.6432], ["La", "2i", 0.4724, 0.3611, 0.4221], ["La", "2i", 0.4695, 0.7876, 0.161], ["Zn", "2i", 0.1184, 0.7905, 0.451]], "relaxed_in": "r²SCAN", "starting_structure": "a calculated one from the Alexandria database"}, "values": {"magnetic_order": "antiferromagnetic", "kind_of_order_is_decided_in_this_method": true, "net_moment_μB_per_formula_unit": 0.0, "site_moments_μB": {"La2": [0.13, -0.13], "La3": [0.07, -0.07], "La7": [0.12, -0.12]}, "list_of_orders": [{"order": "the ground state's order", "energy_meV_per_magnetic_atom": -7.0}, {"order": "no moments", "energy_meV_per_magnetic_atom": 0}]}, "ground_state": {"method": "r²SCAN", "program": "dft", "energy_above_hull_meV_per_atom": 19}, "notes_on_the_results": {"notes": ["By their coarse meshes of k-points, the list's energies can be several meV off.", "Spins are opposed in all of the La2–La2 pairs at 3.75 Å and in none of the La2–La7 pairs at 3.76 Å. The spins form alternating (111) layers, 1.1 to 1.9 Å apart. Only some starts reach its moments, and DFT often gives such a metal moments that the real one lacks, so this one's may not be real.", "This is the lowest state found from eight collinear starts. The list's distances and energies, per magnetic atom, are from rougher runs with fewer k-points, on the structure relaxed from parallel spins. With the two compared states relaxed and with the full k-points, this state lies 11.9 meV per magnetic atom below the state without moments. The atoms that count as magnetic here are 46% of the La."]}}